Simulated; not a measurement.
{"conductor": "NiAl (CsCl type)", "boundary": "Σ3 (111)[1-10] symmetric tilt boundary", "disorientation_deg": 60.0, "guest": "Zn in place of Ni", "series": ["The resistance that guests add to the Σ3 (111)[1-10] symmetric tilt boundary of NiAl (CsCl type)", "The resistance that Zn adds to conductors' grain boundaries"], "method": "Landauer transmission at zero bias between two semi-infinite perfect crystals, from plane-wave PAW DFT in our DFT code, in r²SCAN, PBEsol and LAK (the meta-GGA of Lebeda, Aschebrock and Kümmel), all on one structure. The junction's potential comes from a slab of 61 atoms, with about 15 Å or more of each crystal, k-points that span 38 Å or more, a Gaussian smearing of 0.1 eV and no search for lower electronic states. Each crystal's potential comes from a bulk run of its own. The plane waves fade out smoothly around 480 eV in r²SCAN, 360 eV in PBEsol and 570 eV in LAK. The conductance per area, G, is averaged over the electrons' energies at 300 K, with the atoms at rest, and is summed over 1,195 inequivalent k-points in r²SCAN, which the program refined. With G₁ and G₂ the perfect crystals' ballistic conductances, the specific resistance is 1/G − (1/G₁ + 1/G₂)/2, a formula that takes the arriving electrons' directions to be randomised. 1 fΩ m² is 10⁻¹⁵ Ω m². Those sizes and methods are of the cell with 7.04 guests per nm². The clean boundary has the same cutoffs, in its own repeat.", "structure_found_by": "The clean boundary is flat, ordered and at 0 K. 665 trials on interatomic potentials, ranked by the learned potential PET-MAD, proposed its forms, at the crystal's own composition. r²SCAN relaxed the best in a periodic bicrystal, whose boundaries are about 14 Å apart, and this is the lowest that ended soundly, or the simplest that ties with it. It was then set between two perfect crystals at r²SCAN's lattice, which were held at the offset of that bicrystal's grains, and r²SCAN relaxed the 21 Å between them again, in a slab with about 7 Å or more of each. At 1.76 guests per nm², a learned potential proposed the guest's sites, r²SCAN relaxed 2 of them, and the lowest sound one was taken. Each denser cell starts from that site in a smaller repeat, with no new search, so it needn't be the lowest form at its coverage, and whether it would form wasn't calculated. Every cell was relaxed as a bicrystal with guests at one of its two boundaries, whose grains could part and slide, and then between perfect crystals as the clean one was. The guests are an ordered array, and not a random one. The dilute guest had no moment over 0.1 μB, so no cell has spin.", "tests": "On 15 ordered grain boundaries in 11 conductors, 25 Å of each crystal in the slab changed the resistance by at most 0.5%. Relaxing a region about 10 Å thicker around each of those boundaries changed its resistance by at most 2%. As a second code, SIESTA with TBtrans repeated 200 of our smaller ordered boundaries in PBEsol, on the same structures and by the same formula. Of those, 95 had a guest, and 183 were drawn at random. It gave no result on 2 more. Our DFT code's whole resistance differed from SIESTA's by a median 1.3%, and by at most 20%. In seven null tests, in which the guest was the host's own atom in a shaken supercell, the resistance came within 1.5% of the clean boundary's, and our margin for a real change is twice that. Without the refined run, what the guests add in the main method moved by a median 0.2% of the clean boundary's resistance, and by at most 3%, in 51 cells of 19 cases. A null test at copper's coherent twin was then 3.6% off, so without that run the margin is 7% at a boundary that reflects under a tenth.", "lab_check": "We found no usable measurement of what a known amount of an impurity adds to a boundary's resistance. On elemental metals' clean boundaries this method missed its lab check, as in earlier studies, since real polycrystals resisted up to several times as much.", "the_dilute_site": {"about": "In r²SCAN, PBEsol and RPBE, on r²SCAN's structures, scaled to each method's lattice, at a fixed length and at 0 K. A negative energy favours the boundary over the guest's lowest such site in the bulk. In 20 tests, twice the area moved such an energy by about 0.04 eV on average (3 to 6% of the mean size), and by 0.2 eV at most. The lab check above isn't of these energies.", "sort": "in place of Ni", "distance_from_the_boundary's_plane_A": 1.09, "segregation_energy_eV": {"r²SCAN": -0.52, "PBEsol": -0.5, "RPBE": -0.48}}, "by_coverage": [{"guests_per_nm2": 1.76, "guests'_spacing_along_their_rows_and_between_those_A": [8.1, 7.0], "doubts": ["Some of these results are doubtful; see the notes after them."], "results": {"r²SCAN": {"specific_resistance_fOhm_m2": 0.736, "conductance_per_fOhm_m2": 0.6017, "perfect_crystal's_ballistic_conductance_per_fOhm_m2": 1.08, "percent_of_channels_reflected": 44.3, "program's_estimate_of_the_k_sum's_error_in_the_conductance_percent": 0.7}, "PBEsol": {"specific_resistance_fOhm_m2": 0.717, "conductance_per_fOhm_m2": 0.6099, "perfect_crystal's_ballistic_conductance_per_fOhm_m2": 1.08, "percent_of_channels_reflected": 43.7, "program's_estimate_of_the_k_sum's_error_in_the_conductance_percent": 0.7}, "LAK": {"specific_resistance_fOhm_m2": 0.756, "conductance_per_fOhm_m2": 0.5943, "perfect_crystal's_ballistic_conductance_per_fOhm_m2": 1.08, "percent_of_channels_reflected": 44.9, "program's_estimate_of_the_k_sum's_error_in_the_conductance_percent": 0.7}}, "clean_boundary's_specific_resistance_fOhm_m2": {"r²SCAN": 0.7, "PBEsol": 0.679, "LAK": 0.718}, "added_resistance_fOhm_m2": {"r²SCAN": 0.037, "PBEsol": 0.038, "LAK": 0.038}, "added_as_percent_of_the_clean": {"r²SCAN": 5, "PBEsol": 6, "LAK": 5}, "agreement": "All 3 methods with a value have it raise the resistance, by 5% to 6%.", "in_r²SCAN": {"guest's_neighbours_within_1.25_times_its_shortest_bonds_A": {"Ni": [2.3, 2.72, 2.72, 2.72], "Al": [2.5, 2.53, 2.53, 2.53, 2.7, 2.7, 2.7]}, "widening_over_the_clean_boundary_A": 0.05, "grains'_slide_from_the_start_A": 0.0, "largest_change_in_a_distance_under_3.5_A_from_the_start_A": 0.02, "guest's_Bader_charge_e": -1.04}, "notes_on_the_results": {"doubts": ["In r²SCAN and PBEsol and LAK this cell or the clean one lacks the second, refined self-consistent run, so their difference is less sure."]}}, {"guests_per_nm2": 3.52, "guests'_spacing_along_their_rows_and_between_those_A": [4.0, 7.0], "doubts": ["Some of these results are doubtful; see the notes after them."], "results": {"r²SCAN": {"specific_resistance_fOhm_m2": 0.808, "conductance_per_fOhm_m2": 0.5768, "perfect_crystal's_ballistic_conductance_per_fOhm_m2": 1.08, "percent_of_channels_reflected": 46.6, "program's_estimate_of_the_k_sum's_error_in_the_conductance_percent": 0.7}, "PBEsol": {"specific_resistance_fOhm_m2": 0.787, "conductance_per_fOhm_m2": 0.585, "perfect_crystal's_ballistic_conductance_per_fOhm_m2": 1.08, "percent_of_channels_reflected": 46.0, "program's_estimate_of_the_k_sum's_error_in_the_conductance_percent": 0.7}, "LAK": {"specific_resistance_fOhm_m2": 0.823, "conductance_per_fOhm_m2": 0.5717, "perfect_crystal's_ballistic_conductance_per_fOhm_m2": 1.08, "percent_of_channels_reflected": 47.1, "program's_estimate_of_the_k_sum's_error_in_the_conductance_percent": 0.7}}, "clean_boundary's_specific_resistance_fOhm_m2": {"r²SCAN": 0.7, "PBEsol": 0.679, "LAK": 0.718}, "added_resistance_fOhm_m2": {"r²SCAN": 0.109, "PBEsol": 0.108, "LAK": 0.105}, "added_as_percent_of_the_clean": {"r²SCAN": 16, "PBEsol": 16, "LAK": 15}, "agreement": "All 3 methods with a value have it raise the resistance, by 15% to 16%.", "in_r²SCAN": {"guest's_neighbours_within_1.25_times_its_shortest_bonds_A": {"Ni": [2.32, 2.7, 2.7, 2.79], "Al": [2.53, 2.53, 2.53, 2.55, 2.69, 2.69, 2.7]}, "widening_over_the_clean_boundary_A": 0.12, "grains'_slide_from_the_start_A": 0.03, "largest_change_in_a_distance_under_3.5_A_from_the_start_A": 0.09, "guest's_Bader_charge_e": -1.0}, "notes_on_the_results": {"doubts": ["In r²SCAN and PBEsol and LAK this cell or the clean one lacks the second, refined self-consistent run, so their difference is less sure."]}}, {"guests_per_nm2": 7.04, "guests'_spacing_along_their_rows_and_between_those_A": [4.0, 3.5], "doubts": ["Some of these results are doubtful; see the notes after them."], "results": {"r²SCAN": {"specific_resistance_fOhm_m2": 0.96, "conductance_per_fOhm_m2": 0.5302, "perfect_crystal's_ballistic_conductance_per_fOhm_m2": 1.08, "percent_of_channels_reflected": 50.9, "program's_estimate_of_the_k_sum's_error_in_the_conductance_percent": 0.6}, "PBEsol": {"specific_resistance_fOhm_m2": 0.924, "conductance_per_fOhm_m2": 0.5418, "perfect_crystal's_ballistic_conductance_per_fOhm_m2": 1.09, "percent_of_channels_reflected": 50.1, "program's_estimate_of_the_k_sum's_error_in_the_conductance_percent": 0.7}, "LAK": {"specific_resistance_fOhm_m2": 0.986, "conductance_per_fOhm_m2": 0.5218, "perfect_crystal's_ballistic_conductance_per_fOhm_m2": 1.08, "percent_of_channels_reflected": 51.5, "program's_estimate_of_the_k_sum's_error_in_the_conductance_percent": 0.6}}, "clean_boundary's_specific_resistance_fOhm_m2": {"r²SCAN": 0.7, "PBEsol": 0.679, "LAK": 0.718}, "added_resistance_fOhm_m2": {"r²SCAN": 0.261, "PBEsol": 0.245, "LAK": 0.269}, "added_as_percent_of_the_clean": {"r²SCAN": 37, "PBEsol": 36, "LAK": 37}, "agreement": "All 3 methods with a value have it raise the resistance, by 36% to 37%.", "in_r²SCAN": {"guest's_neighbours_within_1.25_times_its_shortest_bonds_A": {"Ni": [2.36, 2.7, 2.7, 2.7], "Al": [2.56, 2.56, 2.56, 2.59, 2.67, 2.67, 2.67]}, "widening_over_the_clean_boundary_A": 0.28, "grains'_slide_from_the_start_A": 0.01, "largest_change_in_a_distance_under_3.5_A_from_the_start_A": 0.23, "guest's_Bader_charge_e": -0.77}, "notes_on_the_results": {"doubts": ["In r²SCAN and PBEsol and LAK this cell or the clean one lacks the second, refined self-consistent run, so their difference is less sure."]}}], "the_boundary": {"about": "In r²SCAN, for the clean boundary in the periodic bicrystal. A bond joins unlike atoms within 3.1 Å. An atom is disturbed if its neighbours lie, as a root mean square, over a tenth of the shortest bond from their places in either grain.", "lattice_constants_A": [2.864, 2.864, 2.864], "energy_J_m2": 0.834, "excess_volume_A3_per_A2": 0.34, "repeat's_area_A2": 14.2, "the_boundary's_plane_is": "a mirror", "disturbed_atoms_per_nm2": 35.2, "net_bonds_missing_per_nm2": 14.1, "shortest_distances_A": {"bicrystal": {"Al–Al": 2.83, "Al–Ni": 2.34, "Ni–Ni": 2.36}, "bulk": {"Al–Al": 2.86, "Al–Ni": 2.48, "Ni–Ni": 2.86}}}, "structure_at_7.04_guests_per_nm2": {"guest's_place_among_the_atoms_between_counted_from_0": 11, "repeat_in_the_plane_A": [[4.05, 0.0, 0.0], [2.025, 3.5074, 0.0]], "lower_crystal": {"fills_the_heights_below_A": 3.045, "vectors_A": [[-2.025, 3.5074, 0.0], [-4.05, 0.0, 0.0], [-2.025, 1.1691, 1.6534]], "atoms_A": [["Ni", 3.042, 1.76, 4.285], ["Al", 3.042, 1.76, 6.765]]}, "atoms_between_A": [["Al", 5.067, 2.929, 3.463], ["Ni", 3.042, 1.76, 4.276], ["Al", 1.017, 0.591, 5.113], ["Ni", 5.067, 2.929, 5.951], ["Al", 3.042, 1.76, 6.741], ["Ni", 1.017, 0.591, 7.6], ["Al", 5.067, 2.929, 8.465], ["Ni", 3.042, 1.76, 9.166], ["Al", 1.017, 0.591, 10.043], ["Ni", 5.067, 2.929, 11.282], ["Al", 3.042, 1.759, 11.582], ["Zn", 1.017, 0.59, 12.635], ["Al", 5.067, 2.928, 13.92], ["Ni", 1.017, 0.59, 14.994], ["Al", 3.042, 1.759, 15.628], ["Ni", 5.067, 2.928, 16.428], ["Al", 1.017, 0.59, 17.371], ["Ni", 3.042, 1.759, 18.133], ["Al", 5.067, 2.928, 18.968], ["Ni", 1.016, 0.59, 19.823], ["Al", 3.041, 1.759, 20.62], ["Ni", 5.066, 2.928, 21.459], ["Al", 1.016, 0.59, 22.283], ["Ni", 3.041, 1.759, 23.101], ["Al", 5.066, 2.928, 23.935]], "upper_crystal": {"fills_the_heights_above_A": 24.343, "vectors_A": [[2.025, -3.5074, 0.0], [4.05, 0.0, 0.0], [2.025, -1.1691, 1.6534]], "atoms_A": [["Ni", 3.041, 1.759, 18.143], ["Al", 3.041, 1.759, 20.623]]}}, "run_times": ["r²SCAN relaxation between two leads, in our DFT code, 2 runs (41 atoms): 14 to 145 s each on 16 vCPUs (AMD EPYC, Intel Xeon).", "r²SCAN relaxation of a bicrystal and its third vector, in our DFT code, 2 runs (128 atoms): 12 to 128 s each on 32 vCPUs (AMD EPYC, Intel Xeon).", "r²SCAN relaxation between two leads, in our DFT code, 2 runs (82 to 164 atoms): 101 to 174 s each on 32 vCPUs (AMD EPYC, Intel Xeon).", "r²SCAN transmission in our DFT code (244 atoms): 248 s on one H100.", "PBEsol transmission in our DFT code, 2 runs (122 to 244 atoms): 1,004 to 2,743 s each on 32 vCPUs (AMD EPYC).", "LAK transmission in our DFT code (244 atoms): 250 s on one H100.", "r²SCAN transmission in our DFT code, 2 runs (61 atoms): 159 to 698 s each on 16 vCPUs (Intel Xeon, Intel Xeon 6975P-C).", "PBEsol transmission in our DFT code, 2 runs (61 atoms): 201 to 481 s each on 16 vCPUs (AMD EPYC, Intel Xeon).", "LAK transmission in our DFT code, 2 runs (61 atoms): 148 to 695 s each on 16 vCPUs (AMD EPYC).", "r²SCAN relaxation of a bicrystal and its third vector, in our DFT code, 4 runs (32 to 64 atoms): 16 to 103 s each on 16 vCPUs (Intel Xeon).", "r²SCAN transmission in our DFT code (122 atoms): 911 s on 32 vCPUs (AMD EPYC).", "LAK transmission in our DFT code (122 atoms): 3,825 s on 32 vCPUs (Intel Xeon)."]}